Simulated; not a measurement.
{"formula": "Y3RuPt2", "space_group": "P4/mmm", "property": "plasma frequency and Fermi velocity", "method": {"name": "r²SCAN", "program": "The DFT code and BoltzTraP2 26.3.1", "known_error": "In our tests on 28 metals, its plasma frequencies missed the measured ones by 13% in the median and were mostly too high, most of all in the magnets Fe and FeSn, at 1.7 and 2.6 times the measured."}, "notes": ["BoltzTraP2 interpolated the bands from 385 irreducible k-points. The sums over the Fermi surface are at 300 K, without spin–orbit coupling. The plasma frequency is Drude's, unscreened. All electrons are taken to have one mean free path λ, which isn't calculated. Correlations that make electrons heavier are left out."], "structure": {"cell": {"a": 3.444, "c": 10.388}, "sites": [["Y", "1a", 0, 0, 0], ["Y", "2g", 0, 0, 0.3396], ["Ru", "1d", 0.5, 0.5, 0.5], ["Pt", "2h", 0.5, 0.5, 0.1677]], "relaxed_in": "r²SCAN", "starting_structure": "a calculated one from the Alexandria database"}, "values": {"plasma_frequency_eV": 5.15, "rms_fermi_velocity_1e5_m_per_s": 7.11, "resistivity_times_mean_free_path_1e-16_ohm_m2": 14.3, "lowest_plasma_frequency_eV": 4.54, "highest_plasma_frequency_eV": 6.19, "resistivity_times_mean_free_path_along_best_axis_1e-16_ohm_m2": 10.7, "resistivity_times_mean_free_path_along_worst_axis_1e-16_ohm_m2": 17.3}, "ground_state": {"method": "r²SCAN", "program": "dft", "energy_above_hull_meV_per_atom": 30, "magnetic_order": "none"}, "notes_on_the_results": {"notes": ["The plasma frequency is 4.54 eV in the ab plane and 6.19 along c, with a root mean square of 5.15. On their own k-mesh, these sums have 0.41 states per eV and atom at the Fermi level.", "The resistivity times λ is 17.3 × 10⁻¹⁶ Ω m² in the ab plane and 10.7 along c, with a harmonic mean of 14.3."]}, "run_times": {"this_property": ["r²SCAN single point with band energies, 2 runs (6 atoms, 384 k-points): 11 s (bands at 72 k-points) and 19 s (bands at 168 k-points) on 4 vCPUs (AMD EPYC).", "r²SCAN single point with band energies, 3 runs (6 atoms, 384 k-points): from 8 s (bands at 385 k-points) to 10 s (bands at 320 k-points) on 16 vCPUs (AMD EPYC), summing to 26 s.", "BoltzTraP2, band interpolation and Boltzmann transport, 3 runs (6 atoms, 4 bands): from 9 s (72 irreducible k-points) to 12 s (168 irreducible k-points) on 4 vCPUs (AMD EPYC), summing to 31 s.", "Together these used 11 vCPU-minutes."]}}